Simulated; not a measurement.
{"formula": "Cu2CoSnS4", "space_group": "I-42m", "property": "the optical frequencies, with the atoms that move in each", "method": {"name": "lattice dynamics at Γ, starting from the crystal as relaxed in LDA", "program": "our DFT code", "run_in": "LDA", "as_run": ["Our DFT code calculated the vibrations at Γ by perturbation theory in LDA, for the relaxed crystal, in its magnetic order."], "in_general": "The harmonic frequencies at the zone centre of the primitive cell are calculated in the ground state's own method and magnetic order, for a metal or an insulator. They leave out the longitudinal shift, anharmonicity and the rest of the zone, so they can't show that a crystal is stable. Against 15 or more crystals' measurements, r²SCAN's and HSE06's highest frequency was typically 2 or 3% off, more if soft. Our DFT code gives the force constants, or VASP the forces on displaced atoms, from which our own scripts take them. The scripts impose the crystal's symmetry and the acoustic sum rule, and find the modes.", "caveats": ["The ground state's runs didn't search the filling of the open d or f shell, so a state of lower energy, perhaps with a gap, may have been missed."]}, "notes": ["Our DFT code calculated the vibrations at Γ by perturbation theory in LDA, for the relaxed crystal, in its magnetic order."], "values": {"lowest_optical_vibration_at_Γ_in_cm⁻¹": 81, "highest_vibration_at_Γ_without_the_longitudinal_shift_in_cm⁻¹": 361}, "structure": {"cell": {"a": 5.262, "c": 10.353}, "sites": [["Cu", "4d", 0, 0.5, 0.25], ["Co", "2a", 0, 0, 0], ["Sn", "2b", 0, 0, 0.5], ["S", "8i", 0.2225, 0.2225, 0.1323]], "relaxed_in": "LDA", "starting_structure": "a measured one from the Crystallography Open Database"}, "notes_on_the_results": {"notes": ["Optical vibrations at Γ in cm⁻¹, each with the element that has the largest share of its kinetic energy: 81 (×2, 43% Cu), 95 (87% Cu), 103 (×2, 35% Cu), 104 (54% Sn), 180 (63% Cu), 182 (×2, 60% Cu), 245 (100% S), 288 (×2, 71% S), 300 (100% S), 304 (×2, 83% S), 311 (80% S), 319 (87% S), 334 (100% S), 350 (62% S), 361 (×2, 72% S).", "Each element's frequency in cm⁻¹, if one of its atoms moved in every primitive cell, all in step, with the other atoms held, as a root mean square over sites and directions: Cu 160, Co 224, Sn 149 and S 285. The root mean square of all the frequencies at Γ, with the three acoustic ones as zero, is 237 cm⁻¹."]}, "run_times": {"this_calculation": ["Our DFT code, LDA DFPT Γ-point phonons with their ground state (16 atoms, 294 k-points, spin-polarised): 60 min on 16 vCPUs (AMD EPYC)."]}}